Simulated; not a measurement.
{"formula": "Y2AgAu3", "space_group": "P-3m1", "property": "relaxed structure and formation energy", "method": {"name": "r²SCAN", "program": "our DFT code", "known_error": "On alloys and other crystals with few anions or none in our tests, it missed measured formation enthalpies by 0.05 eV per atom and volumes by 1.5% on average. Its competing phases and elements may have used any of our builds. Put on one zero, their energies agreed within 0.13 meV per atom in nine of ten, but about one magnetic run in fifty ended in another state."}, "notes": ["A learned potential took the relaxation's first steps, and DFT finished it. No distortion of lower symmetry was looked for, except any that an order of spins or orbitals brings, so the crystal may be unstable against one.", "The values with spin–orbit coupling rest on a further run, with no atom moved. All the others leave it out. In our tests on six compounds, our DFT code and VASP differed by 0.01 eV per atom on average in the coupling's effect on the formation energy.", "The hull is built from a list of measured and predicted phases of these elements, in the same method. Most of those were relaxed by a learned potential and then loosely by DFT, which in a few left the potential's cell as it was.", "In our tests the cohesive energies of 22 transition metals missed by 0.4 eV per atom on average, and a compound carries its elements' errors in proportion.", "The states at the Fermi level are averaged over about 0.1 eV.", "A label such as Y1 counts that element's sites, in the structure's order.", "The formation energy is relative to hcp Y (ferromagnetic in r²SCAN, unlike the real metal; the moments lower that metal by about 40 meV per Y atom), fcc Ag and fcc Au."], "values": {"formation_energy_eV_per_atom": -0.73, "energy_above_hull_meV_per_atom": 58, "cohesive_energy_eV_per_atom": 4.29, "band_gap_eV": 0.0, "states_at_fermi_level_per_eV_per_atom": 0.54, "unenhanced_sommerfeld_coefficient_mJ_per_K2_per_mol_of_atoms": 1.28, "density_g_per_cm3": 11.41, "volume_Å3_per_atom": 21.26, "magnetic_order": "none", "formation_energy_with_spin_orbit_eV_per_atom": -0.742, "band_gap_with_spin_orbit_eV": 0.0, "states_at_fermi_level_with_spin_orbit_per_eV_per_atom": 0.54, "dimensions_of_bonding": 3, "is_polar": false, "nearest_neighbours_Å": {"Ag–Au": 2.86, "Y–Au": 2.93}, "neighbours": {"Y1": "8 Au (2 at 2.95 and 6 at 2.98 Å) and 6 Y at 3.66 Å", "Y2": "8 Au (6 at 2.97 and 2 at 3.02 Å) [cube]", "Y3": "8 Au at 2.93 to 3.22 Å, 3 Ag at 3.28 Å and 3 Y at 3.66 Å", "Ag": "8 Au at 2.86 to 3.17 Å and 3 Y at 3.28 Å", "Au1": "5 Y (4 at 2.95 and 1 at 3.02 Å) and 3 Ag at 3.01 Å", "Au2": "4 Ag (1 at 2.86 and 3 at 3.17 Å), 4 Y (1 at 2.93 and 3 at 2.97 Å) and 3 Au at 3.25 Å", "Au3": "7 Y (3 at 2.98, 1 at 3.09 and 3 at 3.22 Å), 1 Ag at 3.05 Å and 3 Au at 3.30 Å"}, "lowest_mixture_of_other_formulas": [{"formula": "YAu2", "space_group": "I4/mmm", "share_of_atoms": 0.468, "formation_energy_eV_per_atom": -0.919, "structure_is_from": "the Materials Project"}, {"formula": "Y7Au10", "space_group": "Cmce", "share_of_atoms": 0.319, "formation_energy_eV_per_atom": -0.939, "structure_is_by_analogy": true}, {"formula": "Y14Ag51", "space_group": "P-6", "share_of_atoms": 0.212, "formation_energy_eV_per_atom": -0.239, "structure_is_from": "the Materials Project"}], "energy_above_that_mixture_meV_per_atom": 51}, "structure": {"cell": {"a": 4.968, "c": 11.934}, "sites": [["Y", "1a", 0, 0, 0], ["Y", "1b", 0, 0, 0.5], ["Y", "2d", "1/3", "2/3", 0.1907], ["Ag", "2d", "1/3", "2/3", 0.6763], ["Au", "2c", 0, 0, 0.2468], ["Au", "2d", "1/3", "2/3", 0.4363], ["Au", "2d", "1/3", "2/3", 0.932]], "relaxed_in": "r²SCAN", "before_relaxation": {"source": "a calculated one from the Alexandria database", "space_group": "P-3m1", "cell": {"a": 4.998, "c": 12.057}, "sites": [["Y", "1a", 0, 0, 0], ["Y", "1b", 0, 0, 0.5], ["Y", "2d", "1/3", "2/3", 0.1889], ["Ag", "2d", "1/3", "2/3", 0.6753], ["Au", "2c", 0, 0, 0.2465], ["Au", "2d", "1/3", "2/3", 0.434], ["Au", "2d", "1/3", "2/3", 0.9303]]}}, "notes_on_the_results": {"notes": ["The crystal lies 58 meV per atom above another structure of this formula, one from OQMD in space group P4mm. That structure has a formation energy of −0.788 eV per atom and 21.0 Å³ per atom, and is listed with 6 atoms in its primitive cell. On its own mesh of k-points, that structure's gap is zero in r²SCAN.", "No lower state came from starting with parallel or opposed spins."]}, "run_times": {"relaxation_and_ground_state": ["The learned potential PET-MAD, first guess at the structure, which DFT may not use (12 atoms): 11 s on 4 vCPUs (AMD EPYC).", "Our DFT code, r²SCAN single point, 9 runs (12 atoms): from 6 s (144 k-points, light settings) to 15 s (450 k-points) on 4 vCPUs (AMD EPYC), summing to 81 s.", "Our DFT code, r²SCAN single point, 2 runs (24 atoms, 72 k-points, spin-polarised, light settings): 30 to 34 s each on 16 vCPUs (Intel Xeon).", "Our DFT code, r²SCAN relaxation (12 atoms, 144 k-points, 5 steps): 6 s on 16 vCPUs (AMD EPYC).", "Our DFT code, r²SCAN single point with band energies (12 atoms, 243 k-points, bands at 110 k-points): 16 s on 16 vCPUs (Intel Xeon).", "Our DFT code, r²SCAN single point with density of states (12 atoms, 72 k-points, 576-point k-mesh for the density of states): 5 s on 16 vCPUs (AMD EPYC).", "Our DFT code, r²SCAN+SOC single point with density of states (12 atoms, 72 k-points, 576-point k-mesh for the density of states): 13 s on 16 vCPUs (AMD EPYC).", "Together these used 34 vCPU-minutes."]}}